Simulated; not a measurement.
{"formula": "CuZn2WO6", "space_group": "P2_1/c", "property": "relaxed structure and formation energy", "method": {"name": "r²SCAN", "program": "dft", "known_error": "On oxides and halides in our tests, it missed measured formation enthalpies by 0.07 eV per atom and volumes by 1% on average. Its competing phases and elements may have used any of our builds. Put on one zero, their energies agreed within 0.13 meV per atom in nine of ten, but about one magnetic run in fifty ended in another state."}, "notes": ["The values with spin–orbit coupling rest on a further run, with no atom moved and the spins started along c. All the others leave it out.", "The hull is built from a list of measured and predicted phases of these elements, in the same method. Most of those were relaxed by a learned potential and then loosely by DFT, which in a few left the potential's cell as it was.", "In our tests the cohesive energies of 22 transition metals missed by 0.4 eV per atom on average, and a compound carries its elements' errors in proportion.", "A label such as O1 counts that element's sites, in the structure's order.", "The formation energy is relative to fcc Cu, hcp Zn, bcc W and O₂ molecules.", "The relaxed crystal is itself among the listed phases, one from the Materials Project.", "Its gap is called direct or indirect in the zone of the magnetic cell, which is twice as large as the crystal's primitive cell and folds its bands.", "r²SCAN can choose the wrong magnetic order, or give one to a crystal that really has none."], "caution": "Some of these results are doubtful; see the notes after them.", "structure": {"cell": {"a": 4.951, "b": 5.079, "c": 9.826, "beta": 120.85}, "sites": [["Cu", "2a", 0, 0, 0], ["Zn", "4e", 0.2241, 0.0296, 0.7357], ["W", "2d", 0.5, 0, 0.5], ["O", "4e", 0.2098, 0.7035, 0.3942], ["O", "4e", 0.1394, 0.1931, 0.4558], ["O", "4e", 0.4443, 0.1179, 0.3018]], "relaxed_in": "r²SCAN", "before_relaxation": {"source": "a calculated one from the Alexandria database", "space_group": "P2_1/c", "cell": {"a": 4.97, "b": 5.181, "c": 10.247, "beta": 118.45}, "sites": [["Cu", "2a", 0, 0, 0], ["Zn", "4e", 0.2267, 0.0405, 0.7474], ["W", "2d", 0.5, 0, 0.5], ["O", "4e", 0.1658, 0.7336, 0.3764], ["O", "4e", 0.1789, 0.2286, 0.4612], ["O", "4e", 0.4992, 0.1289, 0.3211]]}}, "values": {"formation_energy_eV_per_atom": -1.665, "energy_above_hull_meV_per_atom": 101, "cohesive_energy_eV_per_atom": 4.85, "band_gap_eV": 1.44, "gap_is_direct": false, "least_direct_gap_eV": 1.5, "density_g_per_cm3": 7.42, "volume_Å3_per_atom": 10.61, "magnetic_order": "antiferromagnetic", "kind_of_order_is_decided_in_this_method": true, "net_moment_μB_per_formula_unit": 0.0, "formation_energy_with_spin_orbit_eV_per_atom": -1.66, "band_gap_with_spin_orbit_eV": 1.42, "dimensions_of_bonding": 3, "is_polar": false, "nearest_neighbours_Å": {"Cu–O": 1.84, "W–O": 1.88, "Zn–O": 1.99}, "neighbours": {"Cu": "6 O (2 at 1.84, 2 at 2.08 and 2 at 2.70 Å, the nearest two 180° apart) [2 more O at 3.10 Å]", "Zn": "6 O (5 at 1.99 to 2.30 and 1 at 2.69 Å) [1 more O at 2.79 Å]", "W": "6 O (2 at 1.88, 2 at 1.92 and 2 at 1.97 Å) [WO₆ octahedron, angles 86 to 94°]", "O1": "1 W at 1.97 Å, 2 Zn at 1.99 and 2.30 Å and 1 Cu at 2.08 Å", "O2": "1 Cu at 1.84 Å, 1 W at 1.88 Å (Cu–O–W 144°) and 2 Zn at 2.14 and 2.69 Å", "O3": "1 W at 1.92 Å, 2 Zn at 2.00 and 2.02 Å and 1 Cu at 2.70 Å"}, "shortest_distances_of_other_pairs_Å": {"Cu–Zn": 3.11, "Zn–W": 3.12, "Zn–Zn": 3.48, "Cu–W": 3.55}, "lowest_mixture_of_other_formulas": [{"formula": "ZnWO4", "space_group": "P2/c", "share_of_atoms": 0.6, "formation_energy_eV_per_atom": -2.141, "structure_is_from": "the Materials Project"}, {"formula": "CuO", "space_group": "C2/c", "share_of_atoms": 0.2, "formation_energy_eV_per_atom": -0.771, "structure_is_from": "the Materials Project"}, {"formula": "ZnO", "space_group": "P6_3mc", "share_of_atoms": 0.2, "formation_energy_eV_per_atom": -1.636, "structure_is_from": "the Materials Project"}], "energy_above_that_mixture_meV_per_atom": 101}, "notes_on_the_results": {"notes": ["DFT reaches this structure both by itself and after a learned potential has taken the relaxation's first steps. No distortion of lower symmetry was looked for, except any that an order of spins or orbitals brings, so the crystal may be unstable against one.", "Through its 6 O, Cu shares faces with 2 Zn, and corners with 6 Zn and 6 W. Through its 6 O, Zn shares a face with 1 Cu, edges with 1 Zn and 2 W, and corners with 3 Cu, 4 Zn (Zn–O–Zn 108 to 129°) and 2 W. Through its 6 O, W shares edges with 4 Zn, and corners with 6 Cu and 4 Zn.", "Another structure of this formula, one from the Materials Project in space group P1, lies 17 meV per atom below the crystal. That structure has a formation energy of −1.682 eV per atom and 11.0 Å³ per atom, and is listed with 10 atoms in its primitive cell. On its own mesh of k-points, that structure's gap is 1.2 eV in r²SCAN (a full calculation may find another magnetic order, and a gap that differs by about 1 eV).", "Without a U, the gap in r²SCAN of a compound with moments on an open d shell can be several times too narrow."]}, "run_times": {"relaxation_and_ground_state": ["The learned potential PET-MAD, first guess at the structure, which DFT may not use (20 atoms): 18 s on 4 vCPUs (AMD EPYC).", "r²SCAN single point, 3 runs (20 atoms): from 13 s (90 k-points, light settings) to 28 s (48 k-points, spin-polarised) on 4 vCPUs (Intel Xeon), summing to 68 s.", "r²SCAN single point, 16 runs (spin-polarised): from 10 s (20 atoms, 90 k-points, light settings) to 72 s (40 atoms, 96 k-points) on 16 vCPUs (Intel Xeon), summing to 8.8 min.", "r²SCAN relaxation, 3 runs (20 atoms, spin-polarised): from 12 s (48 k-points, 2 steps) to 26 s (90 k-points, 9 steps) on 16 vCPUs, summing to 61 s.", "r²SCAN single point with band energies, 4 runs (40 atoms, spin-polarised): from 21 s (16 k-points, bands at 13 k-points) to 3.2 min (96 k-points, bands at 58 k-points) on 16 vCPUs (Intel Xeon), summing to 6.1 min.", "r²SCAN+SOC single point with band energies (40 atoms, 16 k-points, bands at 13 k-points): 74 s on 16 vCPUs (Intel Xeon).", "Together these used 4.7 vCPU-hours."]}}